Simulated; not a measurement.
{"formula": "MnCoSi", "space_group": "P6_3/mmc", "property": "optical response and colour of a metal", "method": {"name": "r²SCAN", "program": "dft", "known_error": "In our tests on 21 metals, its reflectance near 633 nm missed the measured one by 4 percentage points in the median, but by 19 to 28 in copper, TiN and AuAl₂, and in an earlier test by 38 in VN."}, "notes": ["The spectrum is that of independent particles, without local fields or spin–orbit coupling. The free electrons' damping isn't calculated, but taken as 0.1 eV. The transitions between bands are smeared by 0.1 eV, and their lifetimes, which would smooth peaks and dips, are left out.", "A reflectance is a flat surface's at normal incidence, and the colour is that of its mirror reflection in daylight. They and ε are means over polarisations. The film is free-standing and has that mean ε, and the sunlight is AM1.5G. The sphere is far smaller than the wavelength, and a value for a range is a mean over photon energy.", "These are the figures of the magnetic order that is given, and can change much with that order. The plasma energy and colour can be far off if the moments are false.", "The lowest plasmon is taken as the first energy at which ε₁ rises through zero with an ε₂ under 2, or under 5 if that zero is sharp. The strongest peak of energy loss can lie far higher. Over 8 eV ε₁ often grazes zero, so the plasmon can be many eV wide, and another zero could have counted. Its energy hasn't been tested against measurement.", "The remaining notes are on the crystal's structure and ground state.", "r²SCAN puts the magnetic metals Cr, Fe and Co too low in energy beside many of their compounds, so one that has been made can seem unstable, most of all where that element is among its competing phases.", "r²SCAN can give a metal moments that are too large, or that the real one lacks, and can choose the wrong order.", "r²SCAN's large moments on Mn made several metals' volumes over 5% too large in our tests."], "values": {"unscreened_plasma_energy_of_free_electrons_eV": 3.56, "least_unscreened_plasma_energy_over_polarisations_eV": 1.42, "polarisation_of_plasmon_and_onset": "across c", "lowest_plasmon_eV": 20.41, "interband_onset_eV": null, "reflectance_percent": {"450 nm": 47, "550 nm": 56, "633 nm": 57, "650 nm": 58}, "permittivity_at_633_nm": {"ε1": -2.6, "ε2": 21}, "interband_ε2": {"0.5 eV": 80, "0.75 eV": 52, "1 eV": 29, "1.25 eV": 27, "1.5 eV": 32, "2 eV": 21, "3 eV": 11, "5 eV": 9.2}, "plasmonic_quality_−ε1/ε2_at_633_nm": 0.12, "colour_CIELAB": {"L*": 79, "a*": -2, "b*": 9, "C*": 9}, "sunlight_absorbed_by_an_opaque_piece_percent": 42, "daylight_through_a_10_nm_film_percent": 23, "width_of_hyperbolic_range_eV": 0.0, "absorption_of_a_small_sphere_in_water_um2_per_um3": {"400 to 700 nm": 17, "700 to 1350 nm": 4.8}, "mean_interband_ε2_from_800_to_2500_nm": 39}, "structure": {"cell": {"a": 3.933, "c": 5.196}, "sites": [["Mn", "2a", 0, 0, 0], ["Co", "2c", "1/3", "2/3", 0.25], ["Si", "2d", "1/3", "2/3", 0.75]], "relaxed_in": "r²SCAN", "starting_structure": "a calculated one from the Open Quantum Materials Database"}, "ground_state": {"method": "r²SCAN", "program": "dft", "energy_above_hull_meV_per_atom": 90, "magnetic_order": "antiferromagnetic"}, "notes_on_the_results": {"notes": ["The free electrons' plasma energy is 3.56 eV (4.2 across c and 1.4 along c). The plasmon is given for light polarised across c, where the crystal conducts best. That polarisation's ε₁ first rises through zero at 1.42 eV, but with an ε₂ of 22 that is too damped to count as a plasmon. The lowest zero that is sharp, or has little loss, is the plasmon at 20.41 eV.", "Up to 8 eV, the mean ε₂ of the transitions between bands has a local peak of 91 at 0.4 eV. For light polarised across c, the ε₂ of the transitions between bands is already over 1 at 0.3 eV, the lowest energy that is looked at, so no onset is given. A clear window, in which it stays under 1 just above the plasmon, is looked for only where the plasmon lies under 5 eV.", "At 633 nm, depending on the polarisation, it reflects 54% across c and 62% along c, a contrast of 8 points.", "The absorption of a small sphere of it in water has no strong, clear peak between 0.5 and 5 eV, but rises to 48 μm² per μm³ by 5 eV. The sphere's plasmon needs ε₁ near −3.5 and a small ε₂.", "From 0.80 eV to 1.42 eV, ε₁ is negative for one polarisation and positive for another, and that is the widest of several such stretches. But to count as hyperbolic it has to be larger in size than ε₂ in both, and no such range is 0.05 eV wide. Within that stretch it comes nearest at 1.04 eV, where ε is −8.6 + 26i across c and 11 + 35i along c.", "The remaining notes are on the crystal's structure and ground state.", "The crystal lies 90 meV per atom above another structure of this formula, a measured one (COD 1009071) in space group Pnma."]}, "run_times": {"this_property": ["r²SCAN single point with independent-particle optics (12 atoms, 845 k-points, 160 bands, k·p interpolation between the k-points, spin-polarised): 83 s on 16 vCPUs (AMD EPYC)."]}}